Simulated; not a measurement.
{"formula": "Ti4P3", "space_group": "I-43d", "property": "relaxed structure and formation energy", "method": {"name": "r²SCAN", "program": "dft", "known_error": "On compounds other than oxides and halides in our tests, it missed measured formation enthalpies by 0.06 eV per atom and volumes by 1.6% on average. Its competing phases and elements may have used any of our builds. Put on one zero, their energies agreed within 0.13 meV per atom in nine of ten, but about one magnetic run in fifty ended in another state."}, "notes": ["A learned potential took the relaxation's first steps, and DFT finished it. No distortion of lower symmetry was looked for, except any that an order of spins or orbitals brings, so the crystal may be unstable against one.", "The hull is built from a list of measured and predicted phases of these elements, in the same method. Most of those were relaxed by a learned potential and then loosely by DFT, which in a few left the potential's cell as it was.", "In our tests the cohesive energies of 22 transition metals missed by 0.4 eV per atom on average, and a compound carries its elements' errors in proportion.", "The states at the Fermi level are averaged over about 0.1 eV.", "The formation energy is relative to ω-Ti (lower in r²SCAN than its usual form) and black P (measured enthalpies usually start from red P or else from white P, which lies higher).", "Our list of phases has no other structure of this formula, so none was compared."], "values": {"formation_energy_eV_per_atom": -1.246, "energy_above_hull_meV_per_atom": 39, "cohesive_energy_eV_per_atom": 5.37, "band_gap_eV": 0.0, "states_at_fermi_level_per_eV_per_atom": 0.62, "unenhanced_sommerfeld_coefficient_mJ_per_K2_per_mol_of_atoms": 1.46, "density_g_per_cm3": 4.64, "volume_Å3_per_atom": 14.54, "magnetic_order": "none", "dimensions_of_bonding": 3, "is_polar": false, "nearest_neighbours_Å": {"Ti–P": 2.45}, "neighbours": {"Ti": "6 P (3 at 2.45 and 3 at 2.69 Å) and 5 Ti (3 at 2.87 and 2 at 3.21 Å) [TiP₆ octahedron, angles 80 to 107°]", "P": "8 Ti (4 at 2.45 and 4 at 2.69 Å)"}, "lowest_mixture_of_other_formulas": [{"formula": "Ti3P2", "space_group": "Pnma", "share_of_atoms": 0.714, "formation_energy_eV_per_atom": -1.274, "structure_is_by_analogy": true}, {"formula": "TiP", "space_group": "P6_3/mmc", "share_of_atoms": 0.286, "formation_energy_eV_per_atom": -1.314, "structure_is_from": "the Materials Project"}], "energy_above_that_mixture_meV_per_atom": 39}, "measured": ["Measured at an unlisted temperature: a = 7.430 Å (Acta Chemica Scandinavica 22, 1942, 1968; COD 1539452). The relaxed volume is 0.7% smaller. In the measured cell, the relaxed fractional coordinates put every atom within 0.07 Å of its measured place.", "Measured: density 4.615 g/cm³ (X-ray).", "Measured: volume 14.65 Å³/atom (diffraction)."], "structure": {"cell": {"a": 7.412}, "sites": [["Ti", "16c", 0.0686, 0.0686, 0.0686], ["P", "12a", 0.375, 0, 0.25]], "relaxed_in": "r²SCAN", "before_relaxation": {"source": "a measured one from the Crystallography Open Database", "space_group": "I-43d", "cell": {"a": 7.43}, "sites": [["Ti", "16c", 0.074, 0.074, 0.074], ["P", "12a", 0.375, 0, 0.25]]}}, "notes_on_the_results": {"notes": ["Through its 6 P, Ti shares faces with 5 Ti, edges with 6 Ti, and corners with 15 Ti (Ti–P–Ti 132 to 160°).", "The relaxed crystal is itself among the listed phases, one from the Materials Project, and the Materials Project or the COD lists a sample in its space group.", "No lower state came from starting with parallel or opposed spins."]}, "run_times": {"relaxation_and_ground_state": ["r²SCAN single point, 7 runs (14 atoms): from 9 s (6×6×6 k-mesh, light settings) to 18 s (6×6×6 k-mesh, spin-polarised, light settings) on 4 vCPUs (AMD EPYC), summing to 91 s.", "r²SCAN single point, 4 runs (spin-polarised, light settings): from 12 s to 30 s (both of those: 28 atoms, 108 k-points) on 16 vCPUs (AMD EPYC), summing to 68 s.", "r²SCAN relaxation (14 atoms, 6×6×6 k-mesh, 5 steps): 16 s on 4 vCPUs (AMD EPYC).", "r²SCAN single point with band energies (14 atoms, 6×6×6 k-mesh, bands at 50 k-points): 22 s on 4 vCPUs (AMD EPYC).", "Together these used 27 vCPU-minutes."]}}